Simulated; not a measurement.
{"formula": "YCrO4", "space_group": "I4_1/amd", "property": "the elastic constants, and the bulk, shear and Young's moduli", "method": {"name": "small strains, starting from the crystal as relaxed in BEEF-vdW", "program": "VASP 6.6.1", "run_in": "BEEF-vdW", "as_run": ["VASP strained the relaxed crystal, in BEEF-vdW."], "in_general": "The cell is strained slightly along each independent direction, its atoms are relaxed, and the elastic constants are read from the stresses, in the ground state's own method and magnetic order. The moduli are Hill's means for a dense polycrystal at 0 K. They say how a perfect crystal gives at first, and nothing of when it yields or breaks. Our DFT code, VASP or ABINIT gives the forces and stresses, and our own scripts fit the constants to them. Outside our DFT code they also relax the atoms, and they correct VASP's stress for its cutoff.", "caveats": ["The ground state's runs didn't search the filling of the open d or f shell, so a state of lower energy, perhaps with a gap, may have been missed."]}, "notes": ["VASP strained the relaxed crystal, in BEEF-vdW."], "caution": "Some of these results are doubtful; see the notes after them.", "values": {"bulk_modulus_in_GPa": 119, "shear_modulus_in_GPa": 45, "Young's_modulus_in_GPa": 120}, "structure": {"origin_choice": 2, "cell": {"a": 7.201, "c": 6.31}, "sites": [["Y", "4a", 0, 0.75, 0.125], ["Cr", "4b", 0, 0.25, 0.375], ["O", "16h", 0, 0.0673, 0.202]], "relaxed_in": "BEEF-vdW", "starting_structure": "a measured one from the Crystallography Open Database"}, "notes_on_the_results": {"notes": ["Elastic constants in GPa (atoms relaxed under strains of about 2%, x along a and y in the plane of a and b): C₁₁ = 198, C₁₂ = 50.9, C₁₃ = 79.3, C₃₃ = 277, C₄₄ = 45.1, C₆₆ = 16.4.", "A polycrystal, by Hill's mean: bulk modulus 119 GPa, shear modulus 45.0 GPa, Young's modulus 120 GPa, Poisson's ratio 0.33. The crystal is so anisotropic that the mean is only a rough guide, since Reuss's and Voigt's bounds put the shear modulus between 37.9 and 52.2 GPa."]}, "run_times": {"this_calculation": ["The learned potential PET-OMat, finite-difference Hessian to precondition DFT's relaxation, 5 runs (12 atoms): 9 to 13 s each on 4 vCPUs (AMD EPYC), summing to 56 s.", "VASP, BEEF-vdW relaxation in a fixed cell for the elastic constants, 5 runs (12 atoms, 10×10×10 k-mesh, spin-polarised): from 17 min (2 steps) to 2.8 h (8 steps) on 16 vCPUs, summing to 7.2 h.", "Together these used 115 vCPU-hours."]}}